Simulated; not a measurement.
{"material": "amorphous La₇₀Hf₃₀ oxide", "nominal_atomic_percent": {"Hf": 11.32, "La": 26.42, "O": 62.26}, "how_its_cells_were_made": "The learned potential PET-MAD-S 1.6 cooled 6 melts of about 98 atoms (starting temperature 4300 to 4500 K) at 95 to 290 K/ps, with its pressure corrected to DFT's, to 45% of their starting temperature, and then to 300 K in a few ps. VASP, in r²SCAN+rVV10 without spin, then relaxed each glass's atoms and volume at 0 K. Springs kept the hot anions from pairing. So fast a quench leaves more disorder than a real glass has, and the composition may really crystallise or unmix.", "cell": "Number 4 of 6. One cell's values scatter about the glass's.", "atoms_in_the_cell": {"Hf": 11, "La": 26, "O": 61}, "structure": {"method": "A learned potential's quench, last relaxed in r²SCAN+rVV10 by our DFT code.", "cubic_cell_side_angstrom": 11.572, "positions_angstrom": {"Hf": [[5.93, 3.73, 10.15], [7.23, 8.67, 2.46], [4.42, 6.58, 3.77], [2.36, 3.46, 4.46], [8.91, 9.57, 10.53], [11.55, 4.65, 7.34], [0.96, 6.55, 1.93], [1.1, 9.27, 10.74], [1.68, 7.17, 5.22], [1.5, 11.14, 8.12], [10.74, 4.54, 4.0]], "La": [[10.93, 7.79, 8.27], [8.14, 6.5, 4.94], [4.22, 9.28, 8.66], [9.29, 5.7, 11.45], [8.34, 4.13, 7.96], [8.4, 1.95, 0.13], [5.29, 9.77, 5.27], [7.43, 11.56, 8.14], [0.27, 1.6, 2.16], [7.34, 7.57, 8.34], [6.77, 4.37, 2.53], [8.45, 0.59, 3.59], [4.3, 1.5, 7.34], [4.69, 5.23, 6.75], [3.28, 3.93, 0.97], [4.93, 1.0, 3.3], [6.06, 10.68, 0.05], [3.21, 0.71, 10.87], [0.26, 2.41, 9.92], [2.42, 6.04, 9.67], [10.62, 9.7, 2.03], [10.85, 1.69, 5.85], [3.14, 9.51, 1.86], [5.74, 6.87, 11.5], [9.82, 9.8, 5.83], [1.55, 10.82, 4.7]], "O": [[10.67, 6.6, 1.4], [10.59, 2.86, 7.87], [3.67, 10.61, 3.87], [1.07, 6.39, 7.05], [4.44, 7.0, 8.6], [5.43, 8.77, 1.33], [8.93, 5.0, 3.27], [7.19, 4.04, 0.29], [0.98, 4.11, 2.8], [8.28, 9.57, 0.94], [10.18, 5.56, 8.52], [10.73, 9.76, 11.18], [1.6, 9.19, 8.67], [9.84, 4.8, 5.86], [5.62, 0.58, 5.62], [7.47, 6.81, 1.47], [3.77, 3.01, 3.06], [5.06, 11.48, 9.35], [2.53, 7.46, 3.14], [6.54, 8.88, 10.22], [7.18, 5.48, 9.7], [8.86, 8.74, 3.72], [8.01, 11.45, 10.46], [6.28, 9.55, 7.37], [1.46, 1.57, 4.39], [5.4, 3.54, 8.18], [3.11, 10.83, 6.94], [10.17, 3.31, 11.3], [10.24, 2.55, 3.76], [7.03, 1.99, 2.41], [1.17, 10.96, 2.24], [3.67, 7.8, 5.51], [1.01, 11.32, 10.13], [0.23, 6.37, 3.98], [4.8, 2.43, 11.19], [0.08, 11.29, 6.83], [7.0, 5.75, 6.86], [1.08, 8.47, 1.12], [4.27, 0.01, 1.26], [1.95, 5.72, 0.43], [3.15, 9.57, 10.96], [2.25, 1.39, 8.56], [9.11, 7.63, 10.04], [2.95, 5.43, 4.78], [6.07, 7.84, 3.99], [0.59, 3.83, 5.56], [6.67, 10.59, 3.18], [7.54, 2.48, 9.45], [8.76, 0.43, 6.1], [4.42, 5.05, 10.69], [9.79, 0.55, 1.6], [9.08, 7.73, 6.64], [4.74, 5.76, 1.97], [3.54, 3.16, 6.03], [5.73, 5.25, 4.53], [1.69, 2.26, 0.22], [0.6, 7.4, 10.16], [0.55, 8.79, 5.5], [1.26, 4.23, 8.86], [9.11, 9.88, 8.47], [10.67, 11.13, 4.1]]}}, "density": {"method": "The volume that VASP's r²SCAN+rVV10 gave after the learned potential's quench.", "known_error": "It was 4% from the measured density (root mean square) in 45 oxide glasses and dense films.", "g_per_cm3": 7.02}, "thermal_conductivity": {"method": "Calculated by the harmonic theory of Allen and Feldman, in r²SCAN+rVV10 without spin, by our plane-wave PAW DFT code. That relaxed the cell's atoms again at its volume, to 0.003 eV/Å, and found its force constants by perturbation theory, at 500 eV and Γ. They were interpolated to 4×4×4 wavevectors, with the long-ranged forces of the Born charges. A mode's diffusivity sums its couplings to the others by the heat flux, and we gave that sum's delta function a Gaussian's standard deviation of 0.88 meV, which is four spacings of the lower half of the modes. The modes have Bose–Einstein statistics, and the structure is frozen at every temperature. Anharmonicity, the long free paths of sound waves, any electrons' heat and a film's interfaces are left out.", "known_error": "It usually reads low, and it failed its check on films. For about 55 bulk oxide glasses at room temperature, it gave a median 0.8 of the measured value, and 0.65 to 1.1 for eight in ten. About a quarter of those were measured as diffusivities, which we multiplied by our own heat capacities. For 19 oxide and nitride films the median was 0.8 too, but that range was 0.5 to 1.6, and it predicted the changes between one laboratory's films no better than assuming none. In–Zn and In–Ga–Zn oxides read 0.45 to 0.75, and no oxide of Hf or Zr could be checked. Other temperatures are nearly unchecked, and the cold values can be much lower still, as Si₃N₄'s was at 100 K.", "cautions": ["Some of these results are doubtful; see the notes after them."], "at_300_k_w_per_m_k": 0.745, "along_x_y_and_z_at_300_k_w_per_m_k": [0.711, 0.757, 0.767], "by_temperature_w_per_m_k": {"100 K": 0.429, "150 K": 0.562, "200 K": 0.65, "250 K": 0.707, "300 K": 0.745, "400 K": 0.79, "500 K": 0.813, "600 K": 0.827}, "notes_on_the_results": {"cautions": ["In this cell, some interpolated modes away from Γ are imaginary, and are left out."]}}, "dielectric_response": {"method": "Perturbation theory in r²SCAN+rVV10 by our DFT code, on a shifted 2×2×2 mesh, with the ions' part from the harmonic modes at Γ. One soft mode can dominate that part in a cell.", "known_error": "These weren't themselves checked against measurements. In 356 oxide cells both constants were a median 2% above those of a method in VASP, whose static constant erred by about 25% against measured oxides. That one was 1.6 to 1.8 times too high for five of nine films with much La or Zr, and only 0.4 to 0.6 of the four highest measured constants, those of Nb₂O₅, SrTa₂O₆, LaLuO₃ and a bismuth borate.", "electronic_dielectric_constant": 4.25, "static_dielectric_constant": 26.4, "mean_born_charges_e": {"Hf": 4.8, "La": 4.11, "O": -2.62}}, "notes_on_the_results": {"remarks": ["2 of the 6 melts showed Bragg peaks at first, and ended amorphous only when cooled again, faster."]}, "run_times": ["r²SCAN+rVV10 relaxation, perturbation theory with a field and Allen–Feldman sums in our DFT code (98 atoms): 812 s on 16 vCPUs (AMD EPYC)."]}